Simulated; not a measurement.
{"formula": "C14H32B2CoO18", "space_group": "P-1", "property": "Bader charges", "method": {"name": "r²SCAN+rVV10, with Bader's analysis of the density", "program": "our DFT code", "known_error": "In our tests on over 100 crystals, our DFT code's and VASP's mean charges of an element differed by 0.01 e in the median, and by about 0.3 e at most, in perchlorates, where our DFT code's match a calculation with all the electrons."}, "notes": ["Sites are numbered by element in the order of the structure's list, and are given only where an element's atoms differ by 0.05 e or more.", "A Bader charge is not an oxidation state: in a salt it's usually smaller, and in an alloy it also counts how the atoms share the space.", "Our own script averages the atoms' charges, and gives any maximum of the density on a bond between two like atoms of a non-metal or metalloid to those atoms.", "The remaining notes are on the crystal's structure and ground state.", "Without a U, the gap in r²SCAN+rVV10 of a compound with moments on an open d shell can be several times too narrow.", "r²SCAN+rVV10 can choose the wrong magnetic order, or give one to a crystal that really has none."], "caution": "The crystal's structure or ground state is in some doubt; see the notes after the results.", "structure": {"cell": {"a": 6.534, "b": 9.46, "c": 9.751, "alpha": 98.16, "beta": 91.77, "gamma": 107.56}, "sites": [["Co", "1a", 0, 0, 0], ["H", "2i", 0.0055, 0.8949, 0.3692], ["H", "2i", 0.0726, 0.2827, 0.9595], ["H", "2i", 0.1767, 0.7936, 0.0546], ["H", "2i", 0.1851, 0.0583, 0.261], ["H", "2i", 0.1842, 0.2205, 0.237], ["H", "2i", 0.1888, 0.3243, 0.5176], ["H", "2i", 0.2047, 0.3285, 0.7718], ["H", "2i", 0.2101, 0.8397, 0.3581], ["H", "2i", 0.2338, 0.4389, 0.184], ["H", "2i", 0.2394, 0.0226, 0.5483], ["H", "2i", 0.2763, 0.0468, 0.8105], ["H", "2i", 0.3419, 0.6846, 0.2157], ["H", "2i", 0.3966, 0.1696, 0.6369], ["H", "2i", 0.3625, 0.8049, 0.5834], ["H", "2i", 0.372, 0.8085, 0.8357], ["H", "2i", 0.4087, 0.1349, 0.948], ["B", "2i", 0.2752, 0.5592, 0.3701], ["C", "2i", 0.2288, 0.4305, 0.5875], ["C", "2i", 0.2363, 0.4323, 0.7298], ["C", "2i", 0.2753, 0.564, 0.5312], ["C", "2i", 0.2893, 0.5686, 0.8205], ["C", "2i", 0.3016, 0.5701, 0.9733], ["C", "2i", 0.3262, 0.6993, 0.6235], ["C", "2i", 0.3326, 0.7024, 0.7663], ["O", "2i", 0.0407, 0.8153, 0.0668], ["O", "2i", 0.1674, 0.1189, 0.1909], ["O", "2i", 0.1629, 0.9279, 0.3852], ["O", "2i", 0.222, 0.4257, 0.2836], ["O", "2i", 0.2452, 0.4474, 0.0196], ["O", "2i", 0.2624, 0.0889, 0.639], ["O", "2i", 0.2939, 0.0427, 0.91], ["O", "2i", 0.3342, 0.6943, 0.3193], ["O", "2i", 0.3679, 0.6963, 0.0535]], "relaxed_in": "r²SCAN+rVV10", "starting_structure": "a measured one from the Crystallography Open Database"}, "values": {"mean_charges_e": {"Co": 1.47, "H": 0.49, "B": 2.3, "C": 0.12, "O": -1.31}, "charges_of_unlike_sites_e": {"H1": 0.63, "H2": 0.65, "H3": 0.63, "H4": 0.63, "H5": 0.64, "H6": 0.05, "H7": 0.07, "H8": 0.63, "H9": 0.65, "H10": 0.64, "H11": 0.64, "H12": 0.65, "H13": 0.62, "H14": 0.04, "H15": 0.09, "H16": 0.64, "C1": -0.05, "C2": -0.05, "C3": -0.64, "C4": -0.02, "C5": 1.69, "C6": -0.04, "C7": -0.02, "O1": -1.26, "O2": -1.26, "O3": -1.26, "O4": -1.47, "O5": -1.28, "O6": -1.27, "O7": -1.25, "O8": -1.47, "O9": -1.28}, "mean_basin_volumes_Å3": {"Co": 9.2, "H": 2.9, "B": 1.9, "C": 10.2, "O": 17.3}}, "ground_state": {"method": "r²SCAN+rVV10", "program": "our DFT code", "energy_above_hull_meV_per_atom": 101, "magnetic_order": "ferromagnetic", "kind_of_order_is_decided_in_this_method": false}, "notes_on_the_results": {"notes": ["The remaining notes are on the crystal's structure and ground state.", "The magnetic order is undecided, since the lowest states are too close to rank with confidence."]}, "run_times": {"this_property": ["Our DFT code, r²SCAN+rVV10 single point with Bader charges, with its SCF unconverged (67 atoms, 80 k-points, spin-polarised): 24 min on 16 vCPUs (Intel Xeon).", "Our DFT code, r²SCAN+rVV10 single point with Bader charges (67 atoms, 80 k-points, spin-polarised): 6.5 min on 32 vCPUs (Intel Xeon).", "Together these used 9.7 vCPU-hours."]}}